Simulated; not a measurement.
{"formula": "Ba2RhRuO6", "space_group": "C2/m", "property": "refractive index and optical absorption", "method": {"name": "r²SCAN by independent particles, moved to HSE06's gap, without excitons, local fields, phonons or spin–orbit coupling", "program": "dft", "known_error": "We have no test on magnets, and in our tests on 54 other crystals with direct gaps over 1.2 eV, it missed the refractive index measured below the gap by 3% on average."}, "notes": ["The onsets share the error of HSE06's gap. In our one test on a magnet of a 4d or 5d metal HSE06's gap was about 2 eV wider than the measured one, and in 44 magnetic insulators of 3d metals it missed by 0.7 eV on average.", "Coordinates of k are in the reciprocal axes of the conventional cell.", "The remaining notes are on the crystal's structure and ground state.", "r²SCAN can choose the wrong magnetic order, or give one to a crystal that really has none."], "caution": "Some of these results are doubtful; see the notes after them.", "values": {"refractive_index_at_long_wavelengths": 2.75, "electronic_permittivity": 7.58, "refractive_index_at_589_nm": 3.12, "refractive_index_at_589_nm_by_polarisation": {"at 46° from a": 3.07, "along b": 3.13, "at 28° from c": 3.23}, "birefringence_at_long_wavelengths": 0.488, "birefringence_at_589_nm": 0.165, "abbe_number": null, "onset_of_direct_absorption_at_1_per_μm_eV": 1.55, "onset_above_band_gap_eV": 0.09, "onset_of_direct_absorption_at_10_per_μm_eV": 1.97, "direct_absorption_at_589_nm_per_μm": 14, "efficiency_of_an_ideal_solar_cell_0.5_μm_thick_by_direct_absorption_percent": 28.7}, "structure": {"cell": {"a": 9.966, "b": 5.74, "c": 10.118, "beta": 108.07}, "sites": [["Ba", "4i", 0.1202, 0, 0.3739], ["Ba", "4i", 0.294, 0, 0.8664], ["Rh", "4i", 0.4035, 0, 0.2304], ["Ru", "2a", 0, 0, 0], ["Ru", "2d", 0, 0.5, 0.5], ["O", "4i", 0.188, 0, 0.141], ["O", "4i", 0.396, 0, 0.6382], ["O", "8j", 0.0637, 0.2406, 0.8954], ["O", "8j", 0.1209, 0.2697, 0.6271]], "relaxed_in": "r²SCAN", "starting_structure": "a calculated one from the Alexandria database"}, "ground_state": {"method": "r²SCAN", "program": "dft", "energy_above_hull_meV_per_atom": 0, "magnetic_order": "ferrimagnetic"}, "notes_on_the_results": {"notes": ["Every transition is moved up by 1.11 eV, which makes the least direct gap 1.55 eV, as in HSE06. The band gap in HSE06 is 1.46 eV, and without phonons nothing is absorbed between the two.", "The transition across r²SCAN's least direct gap, at the zone-boundary point k = (0, 0, 0.5), is weak: its Kane energy 2|p|²/m is 0.12 eV, as a mean over polarisations. That is summed over the 2 transitions within about 0.03 eV of the lowest. The first transition at that point whose mean Kane energy is 1 eV or more lies 2.47 eV higher.", "Some polarisation reaches 1 per μm at 1.55 eV, and at 1.75 eV all of them do, a spread of 0.20 eV. The first polarisation lies nearly perpendicular to the ab plane and the last at 3° from a, 85° apart.", "Up to 9 eV, the mean ε₂, smoothed by 0.1 eV, has peaks of 7.4 at 2.7 eV, 5.7 at 4.3 eV and 6.2 at 6.8 eV.", "Light of 589 nm lies above the direct gap, so the index there is the real part of a complex one, which we haven't tested and which can change fast with the wavelength. The mean index doesn't rise from 656 nm to 486, where it is 3.19 and 2.88, so it has no Abbe number.", "Sunlight (AM1.5G) offers 30.4 mA/cm² above the band gap of 1.46 eV, of which a film 500 nm thick on a mirror, with no reflection at its front, absorbs 26.9 by direct transitions. With only the radiative loss of a perfect absorber with that gap, a film's efficiency would be 28.7%. That is as uncertain as the absorption near the edge.", "The shift exceeds the gap that it corrects, so the strength of the absorption near the edge is uncertain. Where that absorption is strong, the index is uncertain too, even at long wavelengths. In a magnet one shift for all transitions is crude, and those within an ion's own shell, which colour many such crystals, are missing.", "HSE06 can hold up moments and open a false gap in a compound of a 4d or 5d metal that is really a metal, as many ruthenates and molybdates are.", "The remaining notes are on the crystal's structure and ground state.", "The crystal's relaxation began in space group R-3m with 20 atoms in the primitive cell, and didn't keep that symmetry.", "Without a U, the gap in r²SCAN of a compound with moments on an open d shell can be several times too narrow.", "The ground state leaves out spin–orbit coupling, which is strong on Ru, and can change or remove the moments, and with them the order and any gap."]}, "run_times": {"this_property": ["HSE06 single point with band energies (20 atoms, 30 k-points, bands at 6 k-points, spin-polarised): 45 s on 16 vCPUs (AMD EPYC).", "r²SCAN single point with independent-particle optics (20 atoms, 160 k-points, 40-point k-mesh for the optics, 189 bands, k·p interpolation between the k-points, spin-polarised): 80 s on 16 vCPUs (AMD EPYC).", "r²SCAN single point with independent-particle optics (20 atoms, 160 k-points, 1 k-point for the optics, 64 empty bands, spin-polarised): 54 s on 16 vCPUs (AMD EPYC).", "Together these used 48 vCPU-minutes."]}}